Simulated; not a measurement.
{"formula": "Cu2Al2Te3S", "space_group": "C2", "property": "infrared spectrum", "method": {"name": "r²SCAN+rVV10, from the harmonic vibrations at Γ and the Born charges, with the response to a field in r²SCAN", "program": "dft", "known_error": "In our tests of r²SCAN on 200 measured infrared and Raman lines of 41 crystals, half of the frequencies were within 1.6% and nine in ten within 7%, soft ones worst, but no intensity was compared with a measurement."}, "notes": ["By symmetry, the optical modes are 10A + 11B, seen in both Raman and infrared spectra.", "Only a few kinds of bond are examined in naming a mode's motion, so it may also stretch others.", "The lines are at their harmonic, transverse frequencies. Stability away from Γ wasn't calculated. Intensities are areas, averaged over directions and for a mole of the formula as it's written. A relative one has the largest as 100. Brackets give the direction of the field that is absorbed. Only the main shares of the kinetic energy are given.", "The values leave out spin–orbit coupling.", "The remaining notes are on the crystal's structure and ground state.", "r²SCAN+rVV10 puts Cu's and Ag's filled d levels too high, so such a compound's gap is typically 0.6 to 1.1 eV too narrow, and can close."], "structure": {"cell": {"a": 12.879, "b": 5.823, "c": 5.836, "beta": 116.21}, "sites": [["Cu", "4c", 0.1137, 0, 0.8369], ["Al", "4c", 0.1178, 0.4522, 0.387], ["Te", "2a", 0, 0.7277, 0], ["Te", "4c", 0.2496, 0.7212, 0.7611], ["S", "2b", 0, 0.229, 0.5]], "relaxed_in": "r²SCAN+rVV10", "starting_structure": "a calculated one from the Open Quantum Materials Database"}, "values": {"infrared_active_lines": 21, "strongest_line_cm-1": 392, "its_intensity_km_per_mol": 676, "total_intensity_km_per_mol": 2042, "highest_polar_longitudinal_frequency_cm-1": 420, "lines": [{"frequency_cm-1": 63, "symmetry": "A (∥ b)", "relative_intensity": 0, "raman_active": true, "kinetic_energy": "Te 47%, Cu 46%"}, {"frequency_cm-1": 66, "symmetry": "B (⊥ b)", "relative_intensity": 0, "raman_active": true, "kinetic_energy": "Cu 47%, Te 46%"}, {"frequency_cm-1": 88, "symmetry": "A (∥ b)", "relative_intensity": 0, "raman_active": true, "kinetic_energy": "Te 59%, Cu 31%"}, {"frequency_cm-1": 88, "symmetry": "B (⊥ b)", "relative_intensity": 0, "raman_active": true, "kinetic_energy": "Te 53%, Cu 34%"}, {"frequency_cm-1": 96, "symmetry": "A (∥ b)", "relative_intensity": 0, "raman_active": true, "kinetic_energy": "Te 53%, Cu 35%"}, {"frequency_cm-1": 101, "symmetry": "B (⊥ b)", "relative_intensity": 0, "raman_active": true, "kinetic_energy": "Te 58%, Al 17%, Cu 15%"}, {"frequency_cm-1": 142, "symmetry": "A (∥ b)", "relative_intensity": 0, "raman_active": true, "kinetic_energy": "Cu 60%, Te 38%"}, {"frequency_cm-1": 148, "symmetry": "B (⊥ b)", "relative_intensity": 2, "raman_active": true, "kinetic_energy": "Cu 64%, Te 34%"}, {"frequency_cm-1": 152, "symmetry": "B (⊥ b)", "relative_intensity": 0, "raman_active": true, "kinetic_energy": "Te 57%, Cu 41%"}, {"frequency_cm-1": 157, "symmetry": "A (∥ b)", "relative_intensity": 0, "raman_active": true, "kinetic_energy": "Te 60%, Cu 37%"}, {"frequency_cm-1": 163, "symmetry": "B (⊥ b)", "relative_intensity": 3, "raman_active": true, "kinetic_energy": "Te 57%, Cu 41%"}, {"frequency_cm-1": 169, "symmetry": "A (∥ b)", "relative_intensity": 2, "raman_active": true, "kinetic_energy": "Cu 54%, Te 46%"}, {"frequency_cm-1": 203, "symmetry": "B (⊥ b)", "relative_intensity": 1, "raman_active": true, "kinetic_energy": "Te 39%, S 32%, Al 28%"}, {"frequency_cm-1": 226, "symmetry": "A (∥ b)", "relative_intensity": 0, "raman_active": true, "kinetic_energy": "S 51%, Al 25%, Cu 15%"}, {"frequency_cm-1": 271, "symmetry": "B (⊥ b)", "relative_intensity": 5, "raman_active": true, "kinetic_energy": "S 83%", "motion": "stretches Cu–S"}, {"frequency_cm-1": 289, "symmetry": "B (⊥ b)", "relative_intensity": 65, "raman_active": true, "kinetic_energy": "Al 81%, Te 17%"}, {"frequency_cm-1": 310, "symmetry": "A (∥ b)", "relative_intensity": 10, "raman_active": true, "kinetic_energy": "Al 87%"}, {"frequency_cm-1": 321, "symmetry": "A (∥ b)", "relative_intensity": 43, "raman_active": true, "kinetic_energy": "Al 89%"}, {"frequency_cm-1": 328, "symmetry": "B (⊥ b)", "relative_intensity": 32, "raman_active": true, "kinetic_energy": "Al 90%"}, {"frequency_cm-1": 390, "symmetry": "A (∥ b)", "relative_intensity": 36, "raman_active": true, "kinetic_energy": "Al 67%, S 32%", "motion": "stretches Al–S"}, {"frequency_cm-1": 392, "symmetry": "B (⊥ b)", "relative_intensity": 100, "raman_active": true, "kinetic_energy": "S 51%, Al 48%", "motion": "stretches Al–S"}]}, "ground_state": {"method": "r²SCAN+rVV10", "program": "dft", "energy_above_hull_meV_per_atom": 33, "magnetic_order": "none"}, "notes_on_the_results": {"notes": ["The Born charges, as means over directions and each element's atoms, are 0.73 for Cu, 2.52 for Al, −1.45 for Te and −2.15 for S. A line's dipole needn't follow from the mean Born charges, since their principal values run from −2.07 to −0.89 for Te and from −3.01 to −1.47 for S."]}, "run_times": {"this_property": ["r²SCAN+rVV10 finite-difference Γ-point phonons with their ground state (8 atoms, 128 k-points): 2.1 min on 16 vCPUs (AMD EPYC).", "r²SCAN DFPT permittivity and Born charges with their ground state (8 atoms, 128 k-points, further k-points of its own for the field's response): 69 s on 16 vCPUs (AMD EPYC).", "Together these used 52 vCPU-minutes."]}}